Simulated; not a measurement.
{"formula": "HgZnGeS4", "space_group": "I-4", "property": "effective masses", "method": {"name": "r²SCAN without spin–orbit coupling or phonons, as the bare bands' conductivity masses, averaged over each edge's carriers at 300 K", "program": "The DFT code and BoltzTraP2 26.3.1", "known_error": "In our tests against HSE06 with spin–orbit coupling, r²SCAN's mean masses were 8% off for the electrons of 12 semiconductors and 13% off for the holes of nine, which were mostly too light."}, "notes": ["A carrier's mass is the harmonic mean over directions.", "The distance to the next band is the least at one k-point, among the states within 0.1 eV of the edge.", "Spin–orbit coupling on its heavy atoms can change the masses markedly.", "Coordinates of k are in the reciprocal axes of the conventional cell.", "The remaining notes are on the crystal's structure and ground state.", "The gap in r²SCAN is typically 20 to 30% too narrow, by our tests."], "values": {"electron_mass_mₑ": 0.25, "electron_masses_by_direction_mₑ": {"in the ab plane": 0.24, "along c": 0.28}, "electron_density_of_states_mass_mₑ": 0.24, "effective_density_of_conduction_states_at_300_K_per_cm3": 2.9e+18, "conduction_bottom_at": "Γ", "distance_to_the_next_conduction_band_eV": 1.4, "hole_mass_mₑ": 0.99, "hole_masses_by_direction_mₑ": {"in the ab plane": 0.7, "along c": 6.6}, "hole_density_of_states_mass_mₑ": 2.8, "effective_density_of_valence_states_at_300_K_per_cm3": 1.2e+20, "valence_top_at": "zone-boundary point k = (0.5, 0.5, 0.5)", "distance_to_the_next_valence_band_eV": 0.0}, "structure": {"cell": {"a": 5.252, "c": 11.426}, "sites": [["Hg", "2a", 0, 0, 0], ["Zn", "2c", 0, 0.5, 0.25], ["Ge", "2d", 0, 0.5, 0.75], ["S", "8g", 0.2136, 0.2346, 0.6327]], "relaxed_in": "r²SCAN", "starting_structure": "a calculated one, made by putting other elements into a structure from the Materials Project or the Crystallography Open Database and relaxing it with the learned potential PET-OMat"}, "ground_state": {"method": "r²SCAN", "program": "dft", "energy_above_hull_meV_per_atom": 30, "magnetic_order": "none"}, "run_times": {"this_property": ["r²SCAN single point with band energies, 2 runs (7 atoms, 75 k-points): 13 s (bands at 67 k-points) and 13 s (bands at 49 k-points) on 4 vCPUs (Intel Xeon).", "r²SCAN single point with band energies, 4 runs (7 atoms, 75 k-points): from 9 s (bands at 259 k-points) to 11 s (bands at 286 k-points) on 16 vCPUs (Intel Xeon), summing to 39 s.", "BoltzTraP2, band interpolation and Boltzmann transport (7 atoms, 4 bands, 629 irreducible k-points): 24 s on 4 vCPUs (AMD EPYC).", "Together these used 14 vCPU-minutes."]}}